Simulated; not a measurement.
{"formula": "MgFePt6", "space_group": "P4/mmm", "property": "relaxed structure and formation energy", "method": {"name": "r²SCAN", "program": "our DFT code", "known_error": "On magnetic metals in our tests, it missed measured formation enthalpies by 0.08 eV per atom and volumes by 2% on average. Its competing phases and elements may have used one too. Put on one zero, their energies agreed within 0.13 meV per atom in nine of ten, but about one magnetic run in fifty ended in another state."}, "notes": ["A learned potential took the relaxation's first steps, and DFT finished it. No distortion of lower symmetry was looked for, except any that an order of spins or orbitals brings, so the crystal may be unstable against one.", "The values with spin–orbit coupling rest on a further run, with no atom moved and the spins started along c. All the others leave it out. In our tests on six compounds, our DFT code and VASP differed by 0.01 eV per atom on average in the coupling's effect on the formation energy.", "The hull is built from a list of measured and predicted phases of these elements, in the same method. Most of those were relaxed by a learned potential and then loosely by DFT, which in a few left the potential's cell as it was.", "In our tests the cohesive energies of 22 transition metals missed by 0.4 eV per atom on average, and a compound carries its elements' errors in proportion.", "The states at the Fermi level are averaged over about 0.1 eV.", "A label such as Pt1 counts that element's sites, in the structure's order.", "The formation energy is relative to hcp Mg, ferromagnetic bcc Fe and fcc Pt.", "Our list of phases has no other structure of this formula, so none was compared.", "r²SCAN puts the magnetic metals Cr, Fe and Co too low in energy beside many of their compounds, so one that has been made can seem unstable, most of all where that element is among its competing phases. In our tests, the formation energies of CoSb, Co₂P, Zr₂Co, HfCo₂, FeGe, FeSi and Cr₃Si lay about 0.1 to 0.2 eV per atom above measured ones, but those of Pt's alloys with Cr or Fe (CrPt₃, FePt, FePt₃ and Fe₃Pt) lay about as far below.", "r²SCAN can give a metal moments that are too large, or that the real one lacks, and can choose the wrong order."], "values": {"formation_energy_eV_per_atom": -0.471, "energy_above_hull_meV_per_atom": 0, "cohesive_energy_eV_per_atom": 5.53, "band_gap_eV": 0.0, "states_at_fermi_level_per_eV_per_atom": 0.75, "unenhanced_sommerfeld_coefficient_mJ_per_K2_per_mol_of_atoms": 1.76, "density_g_per_cm3": 17.41, "volume_Å3_per_atom": 14.91, "magnetic_order": "ferromagnetic", "kind_of_order_is_decided_in_this_method": true, "net_moment_μB_per_formula_unit": 4.73, "formation_energy_with_spin_orbit_eV_per_atom": -0.446, "band_gap_with_spin_orbit_eV": 0.0, "states_at_fermi_level_with_spin_orbit_per_eV_per_atom": 0.73, "dimensions_of_bonding": 3, "is_polar": false, "nearest_neighbours_Å": {"Fe–Pt": 2.73, "Pt–Pt": 2.73, "Mg–Pt": 2.77}, "neighbours": {"Mg": "12 Pt (4 at 2.77 and 8 at 2.80 Å) [cuboctahedron]", "Fe": "12 Pt (8 at 2.73 and 4 at 2.77 Å) [cuboctahedron]", "Pt1": "4 Mg at 2.77 Å and 8 Pt at 2.80 Å [cuboctahedron]", "Pt2": "8 Pt at 2.73 Å and 4 Fe at 2.77 Å [cuboctahedron]", "Pt3": "2 Fe at 2.73 Å, 8 Pt (2 at 2.73, 4 at 2.77 and 2 at 2.80 Å) and 2 Mg at 2.80 Å [cuboctahedron]"}, "shortest_distances_of_other_pairs_Å": {"Mg–Fe": 3.9, "Mg–Mg": 3.91, "Fe–Fe": 3.91}, "lowest_mixture_of_other_formulas": [{"formula": "Mg2FePt9", "space_group": "P4/mmm", "share_of_atoms": 0.75, "formation_energy_eV_per_atom": -0.521, "structure_is_from": "Alexandria"}, {"formula": "FePt3", "space_group": "Pm-3m", "share_of_atoms": 0.25, "formation_energy_eV_per_atom": -0.297, "structure_is_from": "the Materials Project"}], "energy_above_that_mixture_meV_per_atom": -6}, "structure": {"cell": {"a": 3.91, "c": 7.801}, "sites": [["Mg", "1a", 0, 0, 0], ["Fe", "1b", 0, 0, 0.5], ["Pt", "1c", 0.5, 0.5, 0], ["Pt", "1d", 0.5, 0.5, 0.5], ["Pt", "4i", 0, 0.5, 0.2563]], "relaxed_in": "r²SCAN", "before_relaxation": {"source": "a calculated one from the Open Quantum Materials Database", "space_group": "P4/mmm", "cell": {"a": 3.937, "c": 7.867}, "sites": [["Mg", "1a", 0, 0, 0], ["Fe", "1b", 0, 0, 0.5], ["Pt", "1c", 0.5, 0.5, 0], ["Pt", "1d", 0.5, 0.5, 0.5], ["Pt", "4i", 0, 0.5, 0.2563]]}}, "notes_on_the_results": {"notes": ["The relaxed crystal is itself among the listed phases, one from OQMD."]}, "run_times": {"relaxation_and_ground_state": ["The learned potential PET-OMat, first guess at the structure, which DFT may not use (8 atoms): 10 s on 4 vCPUs (AMD EPYC).", "Our DFT code, r²SCAN single point, 13 runs: from 9 s (8 atoms, 64 k-points, spin-polarised) to 5.7 min (32 atoms, 98 k-points, spin-polarised, light settings) on 4 vCPUs, summing to 13 min.", "Our DFT code, r²SCAN single point, 2 runs (16 atoms, spin-polarised, light settings): 8 s (250 k-points) and 11 s (192 k-points) on 16 vCPUs (AMD EPYC).", "Our DFT code, r²SCAN relaxation, 3 runs (spin-polarised): from 15 s (8 atoms, 294 k-points, 5 steps) to 73 s (16 atoms, 168 k-points, 4 steps) on 4 vCPUs, summing to 2.2 min.", "Our DFT code, r²SCAN relaxation (16 atoms, 400 k-points, spin-polarised, 4 steps): 5 s on one H100 GPU.", "Our DFT code, r²SCAN relaxation (16 atoms, 400 k-points, spin-polarised, 4 steps): 28 s on 16 vCPUs (Intel Xeon 6975P-C).", "Our DFT code, r²SCAN single point with band energies (8 atoms, 810 k-points, bands at 186 k-points, spin-polarised): 11 s on 16 vCPUs (AMD EPYC).", "Our DFT code, r²SCAN single point with density of states (8 atoms, 144 k-points, 1,152-point k-mesh for the density of states, spin-polarised): 14 s on 4 vCPUs (AMD EPYC 9R45).", "Our DFT code, r²SCAN+SOC single point with density of states (8 atoms, 144 k-points, 1,152-point k-mesh for the density of states): 3.8 min on 4 vCPUs (Intel Xeon Platinum 8559C).", "Together these used 92 vCPU-minutes and 5 s of an H100."]}}